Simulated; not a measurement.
{"formula": "Cs2KPb2Cl7", "space_group": "I4/mmm", "property": "band gap", "method": {"name": "HSE06, without phonons or spin–orbit coupling, but for the values that name the coupling", "program": "our DFT code", "known_error": "In our tests on ten halides of Tl or Pb, HSE06 without spin–orbit coupling missed the measured gap by 0.3 eV on average, either way."}, "notes": ["The change that spin–orbit coupling makes to the gap is from HSE06 made self-consistent with it.", "If this is a halide perovskite, its gap with the coupling is far too narrow: in our tests by 0.5 eV with germanium, and in static cubic cells by 1.1 to 2.1 with tin and 1.5 with lead.", "Coordinates of k are in the reciprocal axes of the conventional cell."], "values": {"band_gap_eV": 3.22, "gap_type": "direct", "valence_top_at": "zone-boundary point k = (0.5, 0.5, 0)", "conduction_bottom_at": "zone-boundary point k = (0.5, 0.5, 0)", "least_direct_gap_eV": 3.22, "band_gap_with_spin_orbit_eV": 2.18, "least_direct_gap_with_spin_orbit_eV": 2.18}, "structure": {"cell": {"a": 5.583, "c": 28.037}, "sites": [["Cs", "4e", 0, 0, 0.1787], ["K", "2a", 0, 0, 0], ["Pb", "4e", 0, 0, 0.3997], ["Cl", "2b", 0, 0, 0.5], ["Cl", "4e", 0, 0, 0.2985], ["Cl", "8g", 0, 0.5, 0.091]], "relaxed_in": "r²SCAN+rVV10", "starting_structure": "a calculated one from the Alexandria database"}, "ground_state": {"method": "r²SCAN+rVV10", "program": "our DFT code", "energy_above_hull_meV_per_atom": 73, "band_gap_eV": 2.83, "band_gap_with_spin_orbit_eV": 1.81, "magnetic_order": "none"}, "repeats": [{"of": "relaxation and ground state", "report": ["VASP relaxed Cs₂KPb₂Cl₇ again in r²SCAN+rVV10, from our DFT code's structure but with its own starting spins, with VASP's own PAW files and energies of the elements. Our DFT code's values are in brackets.", "It has space group I4/mmm, with a = 5.585 Å (5.583 Å), c = 28.031 Å (28.037 Å), and no atom shifted by more than 0.007 Å within the cell.", "Formation energy: −1.832 eV per atom (−1.839).", "Volume: 36.43 Å³ per atom (36.41).", "Gap in HSE06: 3.25 eV (3.22).", "Gap in r²SCAN+rVV10: 2.86 eV (2.83).", "For the gap, VASP ran HSE06 on a coarse k-mesh. Its gap is corrected by the change in our DFT code's from that mesh to the ground state's, which is +0.02 eV."], "run_times": {"this_calculation": ["The learned potential PET-OMat, finite-difference Hessian to precondition DFT's relaxation, 2 runs (12 atoms): 10 to 11 s each on 4 vCPUs (Intel Xeon)."]}}], "run_times": {"this_property": ["Our DFT code, HSE06 single point with band energies, 2 runs (12 atoms): 8 s (9 k-points, bands at 1 k-point) and 11 s (25 k-points, bands at 2 k-points) on 16 vCPUs (Intel Xeon).", "Our DFT code, HSE06+SOC single point with band energies (12 atoms, 9 k-points, bands at 1 k-point): 65 s on 16 vCPUs (Intel Xeon).", "Together these used 22 vCPU-minutes."]}}